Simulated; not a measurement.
{"formula": "ZrNiIrAl", "space_group": "F-43m", "property": "magnetic ground state among collinear orders", "method": {"name": "r²SCAN", "program": "dft", "known_error": "On insulators without a U in our tests, it told rightly whether a magnet has a net moment or is an antiferromagnet in 124 of 135, missed measured ordered moments by 0.4 μB on average, and gave an order to 9 of 22 that really have none. Its competing phases and elements may have used any of our builds. Put on one zero, their energies agreed within 0.13 meV per atom in nine of ten, but about one magnetic run in fifty ended in another state."}, "notes": ["The moments are spins alone, and a site's is that within a sphere whose radius is about 0.4 of its atom's shortest bond.", "The values with spin–orbit coupling rest on a further run, with no atom moved and the spins started along c. All the others leave it out.", "The ground state's two gaps alone don't show whether spin–orbit coupling has inverted the bands."], "caution": "Some of these results are doubtful; see the notes after them.", "values": {"magnetic_order": "antiferromagnetic", "kind_of_order_is_decided_in_this_method": true, "net_moment_μB_per_formula_unit": 0.0, "site_moments_μB": {"Ni": [0.72, -0.72]}, "with_spin_orbit": {"sizes_of_spin_moments_μB": {"Ni": 0.73}}, "without_it_on_the_same_k_points": {"sizes_of_spin_moments_μB": {"Ni": 0.72}}, "list_of_orders": [{"order": "the ground state's order (spins opposed in half of the Ni–Ni pairs at 4.41 Å)", "energy_meV_per_magnetic_atom": -69}, {"order": "parallel spins (0.2 μB on Ni)", "energy_meV_per_magnetic_atom": 0}]}, "structure": {"cell": {"a": 6.232}, "sites": [["Zr", "4a", 0, 0, 0], ["Ni", "4c", 0.25, 0.25, 0.25], ["Ir", "4d", 0.75, 0.75, 0.75], ["Al", "4b", 0.5, 0.5, 0.5]], "relaxed_in": "r²SCAN", "starting_structure": "a calculated one from the Alexandria database"}, "ground_state": {"method": "r²SCAN", "program": "dft", "energy_above_hull_meV_per_atom": 21}, "notes_on_the_results": {"notes": ["By their coarse meshes of k-points, the list's energies can be several meV off.", "Spins are opposed in half of the Ni–Ni pairs at 4.41 Å and in all at 6.23 Å. The spins form alternating (111) layers, 3.6 Å apart.", "This is the lowest state found from six collinear starts. The list's distances and energies, per Ni, are from rougher runs with fewer k-points, on the structure relaxed from parallel spins. With the full k-points, and relaxed only where that promised a gain, this state lies 72 meV per Ni below the state without moments. Relaxing this order promised next to no gain, so its structure is the one to which the parallel start relaxed.", "Calculated moments can open a gap as narrow as this crystal's in one that is really a metal, as r²SCAN's do in TaSe₂, though a real gap may also be wider."]}}